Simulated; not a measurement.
{"formula": "Pb2TiO4", "space_group": "Pnma", "property": "phonon spectrum", "method": {"name": "harmonic phonons by finite displacements in r²SCAN", "program": "Our DFT code for the forces and phonopy 4.13 for the interpolation, with our own scripts for the force constants and sums", "known_error": "In our tests of r²SCAN, 11 of 136 crystals with a measured structure had an imaginary mode, and in 7 crystals whose lowest mode was at 20i to 73i cm⁻¹, VASP's lay within 9 cm⁻¹ of it."}, "notes": ["The force constants are from frozen waves at 8 distinct wavevectors, on a superlattice that is at least 11 Å across.", "The LO–TO splitting is from Born charges and ε∞ found by perturbation theory in our DFT code with r²SCAN.", "The optical frequencies at Γ are without the shift of the longitudinal modes.", "The zone's boundary is listed only where a wave doubles the cell.", "The dispersion's lines are in the reciprocal axes of the conventional cell, and run from Γ up to the wave that doubles the primitive cell. A point with * is interpolated, which is least sure for the lowest branches, and can make a real mode imaginary. At ζ = 0 the longitudinal modes have their shift for that direction.", "A negative frequency is an imaginary one.", "Wavevectors q are in the reciprocal axes of the conventional cell.", "The vibrations are calculated without spin–orbit coupling, which can shift them with such heavy atoms.", "The remaining notes are on the crystal's structure and ground state.", "The gap in r²SCAN is typically 20 to 30% too narrow, by our tests.", "With spin–orbit coupling a gap in r²SCAN is usually too narrow, so it needn't be nearer the real one than the gap without."], "caution": "Some of these results are doubtful; see the notes after them.", "structure": {"cell": {"a": 11.866, "b": 7.437, "c": 5.643}, "sites": [["Pb", "4a", 0, 0, 0], ["Pb", "4c", 0.2194, 0.25, 0.4924], ["Ti", "4c", 0.4015, 0.25, 0.9314], ["O", "4c", 0.0416, 0.25, 0.708], ["O", "4c", 0.4111, 0.25, 0.2548], ["O", "8d", 0.1672, 0.5589, 0.2909]], "relaxed_in": "r²SCAN", "starting_structure": "a calculated one from the Alexandria database"}, "values": {"has_imaginary_modes": true, "most_imaginary_frequency_cm-1": -96, "most_imaginary_at": "Γ", "highest_frequency_cm-1": 757, "optical_frequencies_at_gamma_cm-1": [-96, -77, -76, -71, -31, 7, 36, 37, 45, 46, 53, 53, 56, 57, 59, 62, 65, 66, 70, 75, 78, 79, 82, 98, 102, 114, 117, 117, 117, 119, 150, 155, 155, 159, 166, 168, 177, 183, 184, 190, 194, 221, 226, 229, 232, 238, 240, 260, 264, 281, 284, 286, 288, 290, 290, 305, 316, 323, 347, 370, 373, 374, 379, 396, 424, 604, 620, 625, 631, 636, 637, 644, 656, 661, 670, 672, 687, 724, 724, 729, 734], "highest_longitudinal_frequency_at_gamma_cm-1": 757, "frequencies_at_zone_boundary_cm-1": {"q = (1/2, 0, 0)": [-87, -87, -52, -52, -11, -11, 23, 23, 28, 28, 31, 31, 42, 42, 43, 43, 65, 65, 67, 67, 67, 67, 76, 76, 80, 80, 86, 86, 115, 115, 123, 123, 151, 151, 160, 160, 170, 170, 181, 181, 189, 189, 202, 202, 215, 215, 226, 226, 240, 240, 270, 270, 283, 283, 290, 290, 298, 298, 302, 302, 338, 338, 374, 374, 375, 375, 414, 414, 615, 615, 634, 634, 640, 640, 659, 659, 668, 668, 694, 694, 724, 724, 732, 732], "q = (1/2, 0, 1/2)": [-69, -69, -46, -46, -29, -29, 27, 27, 39, 39, 44, 44, 45, 45, 60, 60, 61, 61, 68, 68, 78, 78, 80, 80, 84, 84, 94, 94, 105, 105, 115, 115, 121, 121, 130, 130, 144, 144, 172, 172, 183, 183, 190, 190, 211, 211, 230, 230, 235, 235, 248, 248, 304, 304, 308, 308, 312, 312, 313, 313, 343, 343, 363, 363, 374, 374, 386, 386, 609, 609, 644, 644, 647, 647, 652, 652, 653, 653, 725, 725, 731, 731, 744, 744], "q = (0, 0, 1/2)": [-65, -65, -50, -50, 26, 26, 26, 26, 38, 38, 44, 44, 49, 49, 56, 56, 65, 65, 68, 68, 71, 71, 80, 80, 86, 86, 94, 94, 97, 97, 118, 118, 122, 122, 128, 128, 143, 143, 158, 158, 184, 184, 207, 207, 211, 211, 223, 223, 230, 230, 262, 262, 301, 301, 306, 306, 313, 313, 314, 314, 339, 339, 363, 363, 368, 368, 392, 392, 612, 612, 628, 628, 644, 644, 653, 653, 673, 673, 724, 724, 729, 729, 740, 740], "q = (0, 1/2, 1/2)": [-43, -43, -24, -24, 20, 20, 26, 26, 38, 38, 54, 54, 56, 56, 58, 58, 70, 70, 70, 70, 75, 75, 79, 79, 85, 85, 90, 90, 106, 106, 107, 107, 123, 123, 130, 130, 156, 156, 162, 162, 172, 172, 188, 188, 202, 202, 241, 241, 255, 255, 279, 279, 289, 289, 292, 292, 319, 319, 325, 325, 333, 333, 344, 344, 363, 363, 377, 377, 619, 619, 623, 623, 646, 646, 659, 659, 701, 701, 709, 709, 727, 727, 729, 729], "q = (1/2, 1/2, 1/2)": [-32, -32, -32, -32, -18, -18, -18, -18, 47, 47, 47, 47, 57, 57, 57, 57, 66, 66, 66, 66, 75, 75, 75, 75, 94, 94, 94, 94, 108, 108, 108, 108, 132, 132, 132, 132, 153, 153, 153, 153, 187, 187, 187, 187, 207, 207, 207, 207, 280, 280, 280, 280, 286, 286, 286, 286, 318, 318, 318, 318, 341, 341, 341, 341, 372, 372, 372, 372, 620, 620, 620, 620, 653, 653, 653, 653, 705, 705, 705, 705, 728, 728, 728, 728], "q = (0, 1/2, 0)": [-13, -13, 17, 17, 21, 21, 33, 33, 42, 42, 50, 50, 53, 53, 59, 59, 60, 60, 71, 71, 74, 74, 86, 86, 96, 96, 98, 98, 121, 121, 126, 126, 147, 147, 158, 158, 161, 161, 178, 178, 188, 188, 190, 190, 198, 198, 215, 215, 260, 260, 264, 264, 290, 290, 291, 291, 312, 312, 325, 325, 336, 336, 338, 338, 381, 381, 400, 400, 612, 612, 629, 629, 644, 644, 645, 645, 684, 684, 694, 694, 727, 727, 728, 728], "q = (1/2, 1/2, 0)": [-13, -13, -13, -13, 40, 40, 40, 40, 44, 44, 44, 44, 52, 52, 52, 52, 65, 65, 65, 65, 81, 81, 81, 81, 101, 101, 101, 101, 115, 115, 115, 115, 155, 155, 155, 155, 176, 176, 176, 176, 185, 185, 185, 185, 205, 205, 205, 205, 261, 261, 261, 261, 290, 290, 290, 290, 318, 318, 318, 318, 336, 336, 336, 336, 392, 392, 392, 392, 622, 622, 622, 622, 644, 644, 644, 644, 690, 690, 690, 690, 728, 728, 728, 728]}, "dispersion_cm-1": {"(ζ, 0, 0)": {"ζ = 0": [-96, -77, -76, -71, -31, 0, 0, 0, 7, 36, 40, 45, 46, 53, 53, 56, 57, 59, 62, 65, 66, 70, 78, 79, 81, 82, 98, 112, 114, 117, 117, 117, 150, 155, 155, 158, 166, 168, 177, 180, 183, 184, 190, 219, 221, 226, 229, 232, 238, 240, 264, 278, 281, 284, 286, 288, 290, 291, 305, 316, 323, 347, 370, 373, 379, 384, 396, 424, 613, 620, 625, 636, 637, 644, 656, 661, 670, 672, 687, 699, 724, 725, 729, 734], "ζ = 1/4*": [-93, -81, -66, -64, -37, 12, 15, 16, 22, 35, 38, 41, 42, 46, 48, 53, 59, 65, 65, 66, 68, 69, 75, 78, 81, 82, 91, 99, 114, 116, 120, 121, 150, 154, 156, 160, 165, 173, 178, 180, 186, 187, 190, 213, 218, 225, 226, 228, 239, 241, 266, 274, 281, 285, 288, 290, 290, 294, 304, 310, 329, 345, 371, 373, 378, 379, 404, 421, 612, 621, 626, 638, 638, 643, 657, 660, 669, 669, 690, 698, 724, 725, 730, 733], "ζ = 1/2": [-87, -87, -52, -52, -11, -11, 23, 23, 28, 28, 31, 31, 42, 42, 43, 43, 65, 65, 67, 67, 67, 67, 76, 76, 80, 80, 86, 86, 115, 115, 123, 123, 151, 151, 160, 160, 170, 170, 181, 181, 189, 189, 202, 202, 215, 215, 226, 226, 240, 240, 270, 270, 283, 283, 290, 290, 298, 298, 302, 302, 338, 338, 374, 374, 375, 375, 414, 414, 615, 615, 634, 634, 640, 640, 659, 659, 668, 668, 694, 694, 724, 724, 732, 732]}, "(0, ζ, 0)": {"ζ = 0": [-84, -77, -76, -71, 0, 0, 0, 7, 36, 37, 41, 45, 50, 53, 53, 56, 57, 62, 65, 66, 70, 75, 75, 79, 82, 83, 98, 102, 114, 117, 117, 119, 150, 155, 155, 159, 166, 168, 177, 183, 184, 190, 194, 202, 221, 226, 232, 238, 238, 240, 260, 264, 281, 284, 286, 288, 290, 305, 316, 319, 323, 347, 370, 373, 374, 379, 396, 424, 604, 620, 625, 631, 636, 637, 656, 661, 670, 672, 687, 721, 724, 724, 729, 734], "ζ = 1/4*": [-75, -50, -45, -38, 14, 19, 23, 34, 40, 40, 44, 49, 50, 50, 53, 58, 61, 61, 61, 70, 73, 74, 81, 82, 84, 96, 99, 109, 110, 116, 122, 136, 146, 151, 152, 157, 163, 166, 169, 179, 179, 188, 197, 201, 206, 208, 222, 230, 252, 256, 260, 262, 286, 288, 289, 293, 297, 303, 321, 322, 325, 346, 356, 356, 377, 385, 391, 416, 607, 618, 630, 631, 632, 643, 655, 662, 666, 670, 695, 713, 724, 725, 729, 732], "ζ = 1/2": [-13, -13, 17, 17, 21, 21, 33, 33, 42, 42, 50, 50, 53, 53, 59, 59, 60, 60, 71, 71, 74, 74, 86, 86, 96, 96, 98, 98, 121, 121, 126, 126, 147, 147, 158, 158, 161, 161, 178, 178, 188, 188, 190, 190, 198, 198, 215, 215, 260, 260, 264, 264, 290, 290, 291, 291, 312, 312, 325, 325, 336, 336, 338, 338, 381, 381, 400, 400, 612, 612, 629, 629, 644, 644, 645, 645, 684, 684, 694, 694, 727, 727, 728, 728]}, "(0, 0, ζ)": {"ζ = 0": [-96, -77, -76, -71, -31, 0, 0, 0, 7, 36, 37, 45, 46, 53, 53, 56, 57, 59, 62, 65, 66, 70, 75, 78, 79, 82, 98, 102, 114, 117, 117, 119, 119, 155, 155, 159, 166, 168, 177, 182, 183, 190, 194, 221, 226, 229, 232, 238, 240, 241, 260, 266, 281, 284, 286, 288, 290, 291, 305, 316, 323, 358, 370, 373, 374, 379, 396, 424, 604, 620, 631, 636, 637, 644, 656, 661, 670, 672, 683, 721, 724, 729, 734, 757], "ζ = 1/4*": [-74, -56, -52, -21, -9, 17, 21, 28, 34, 42, 43, 45, 50, 55, 57, 60, 63, 65, 68, 69, 69, 70, 71, 79, 80, 82, 84, 93, 100, 103, 111, 112, 118, 130, 133, 148, 151, 163, 167, 172, 177, 196, 199, 201, 204, 206, 223, 231, 255, 260, 262, 274, 286, 292, 292, 295, 297, 304, 307, 314, 324, 362, 362, 366, 368, 374, 400, 401, 607, 613, 631, 640, 645, 649, 654, 654, 658, 686, 695, 721, 725, 731, 736, 755], "ζ = 1/2": [-65, -65, -50, -50, 26, 26, 26, 26, 38, 38, 44, 44, 49, 49, 56, 56, 65, 65, 68, 68, 71, 71, 80, 80, 86, 86, 94, 94, 97, 97, 118, 118, 122, 122, 128, 128, 143, 143, 158, 158, 184, 184, 207, 207, 211, 211, 223, 223, 230, 230, 262, 262, 301, 301, 306, 306, 313, 313, 314, 314, 339, 339, 363, 363, 368, 368, 392, 392, 612, 612, 628, 628, 644, 644, 653, 653, 673, 673, 724, 724, 729, 729, 740, 740]}}, "density_of_states": {"bin_width_cm-1": 40, "percent_of_modes": [7, 16, 10, 8, 7, 5, 5, 9, 4, 5, 1, 0, 0, 0, 0, 5, 6, 3, 6], "percent_imaginary": 4.8}, "mean_frequency_cm-1": null, "zero_point_energy_meV_per_atom": null, "vibrational_entropy_J_per_K_mol_atoms": null, "isochoric_heat_capacity_J_per_K_mol_atoms": null}, "ground_state": {"method": "r²SCAN", "program": "our DFT code", "energy_above_hull_meV_per_atom": 104, "magnetic_order": "none"}, "notes_on_the_results": {"notes": ["There are imaginary modes at 8 of the 8 wavevectors that were calculated. The lowest calculated mode is 96i cm⁻¹ at Γ. It has 76% of its kinetic energy on O and 20% on Pb. O moves furthest. So the crystal would distort at 0 K, unless zero-point motion prevents it. Heat can make such a structure stable, which harmonic phonons can't show.", "The sums over the modes don't count as values, since they need every mode to be real. With every imaginary mode, which is 4.8% of all, taken as a real one of the same size, the sums over the zone give a mean frequency of 262 cm⁻¹, a zero-point energy of 48.7 meV per atom, and at 298 K an entropy of 32.7 and a heat capacity of 20.9 J/(K·mol of atoms). The lowest gap in the spectrum runs from 424 to 604 cm⁻¹.", "The remaining notes are on the crystal's structure and ground state.", "Another structure of this formula, one built by analogy in space group P4_2/mbc, lies 84 meV per atom below the crystal."]}, "run_times": {"this_property": ["Our DFT code, r²SCAN single point (28 atoms, 32 k-points): 26 s on 4 vCPUs (AMD EPYC).", "Our DFT code, r²SCAN single point, 114 runs: from 12 s (28 atoms, 32 k-points) to 43 s (56 atoms, 16 k-points) on 16 vCPUs (AMD EPYC), summing to 54 min.", "Our DFT code, r²SCAN DFPT permittivity and Born charges with their ground state (28 atoms, 16 k-points, further k-points of its own for the field's response): 44 s on 16 vCPUs (AMD EPYC).", "phonopy, phonon spectrum and thermal properties from given force constants (28 atoms): 8 s on 4 vCPUs (Intel Xeon).", "phonopy, phonon density of states from given force constants (28 atoms): 3 s on 4 vCPUs (Intel Xeon).", "phonopy, phonon dispersion from given force constants (28 atoms): 2 s on 4 vCPUs (Intel Xeon).", "Together these used 15 vCPU-hours."]}}